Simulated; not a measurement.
{"formula": "C12H8AgN2O4", "space_group": "P2_1/c", "property": "magnetic ground state among collinear orders", "method": {"name": "r²SCAN+rVV10", "program": "dft", "known_error": "On insulators without a U in our tests, it told rightly whether a magnet has a net moment or is an antiferromagnet in 124 of 135, missed measured ordered moments by 0.4 μB on average, and gave an order to 9 of 22 that really have none. Its competing phases and elements may have used one too. Put on one zero, their energies agreed within 0.13 meV per atom in nine of ten, but about one magnetic run in fifty ended in another state."}, "notes": ["The moments are spins alone, and a site's is that within a sphere whose radius is about 0.4 of its atom's shortest bond.", "A label such as O2 counts that element's sites, in the structure's order.", "Without a U, the gap in r²SCAN+rVV10 of a compound with moments on an open d shell can be several times too narrow."], "caution": "Some of these results are doubtful; see the notes after them.", "values": {"magnetic_order": "antiferromagnetic", "kind_of_order_is_decided_in_this_method": true, "net_moment_μB_per_formula_unit": 0.0, "site_moments_μB": {"Ag": [0.44, -0.44], "O2": [0.09, -0.09], "N": [0.07, -0.07]}, "list_of_orders": [{"order": "spins opposed in all of the Ag–Ag pairs at 4.94 Å, none at 7.66 Å and all at 8.19 Å", "energy_meV_per_magnetic_atom": -9.3}, {"order": "the ground state's order (spins opposed in none of the Ag–Ag pairs at 4.94 Å, none at 7.66 Å and all at 8.19 Å)", "energy_meV_per_magnetic_atom": -9.2}, {"order": "spins opposed in all of the Ag–Ag pairs at 4.94 Å, none at 7.66 Å and half at 8.19 Å", "energy_meV_per_magnetic_atom": -4.8}, {"order": "spins opposed in none of the Ag–Ag pairs at 4.94 Å, all at 7.66 Å and half at 8.19 Å", "energy_meV_per_magnetic_atom": -4.8}, {"order": "parallel spins", "energy_meV_per_magnetic_atom": 0}]}, "structure": {"cell": {"a": 4.938, "b": 7.664, "c": 14.468, "beta": 102.93}, "sites": [["Ag", "2a", 0, 0, 0], ["C", "4e", 0.1532, 0.1863, 0.8294], ["C", "4e", 0.1776, 0.1906, 0.1731], ["C", "4e", 0.2949, 0.2092, 0.2777], ["C", "4e", 0.3806, 0.6447, 0.0772], ["C", "4e", 0.4672, 0.2481, 0.9695], ["C", "4e", 0.4678, 0.6221, 0.1743], ["O", "4e", 0.0077, 0.7094, 0.8676], ["O", "4e", 0.2792, 0.0632, 0.134], ["N", "4e", 0.2372, 0.1657, 0.9231], ["H", "4e", 0.0356, 0.6205, 0.7057], ["H", "4e", 0.1965, 0.5811, 0.0366], ["H", "4e", 0.3539, 0.5389, 0.2127], ["H", "4e", 0.4707, 0.7274, 0.4547]], "relaxed_in": "r²SCAN+rVV10", "starting_structure": "a measured one from the Crystallography Open Database"}, "ground_state": {"method": "r²SCAN+rVV10", "program": "dft", "energy_above_hull_meV_per_atom": 279}, "notes_on_the_results": {"notes": ["By their coarse meshes of k-points, the list's energies can be several meV off.", "Its volume ends 5% smaller than in the measured structure from which it began. The calculation leaves out thermal and zero-point expansion.", "Spins are parallel out to 7.66 Å, and opposed in all of the Ag–Ag pairs at 8.19 Å and in all at 8.68 Å. The spins form alternating (001) layers, 7.1 Å apart.", "This is the lowest state found from nine collinear starts. The list's distances and energies, per Ag, are from rougher runs with fewer k-points, on the structure relaxed from parallel spins. With the two compared states relaxed and with the full k-points, this state lies 9.2 meV per Ag below parallel spins. The order that is lowest in the list has no final run to set against this one, so the pattern of the opposed spins is in doubt. The list leaves out further states, from −4.7 up."]}}